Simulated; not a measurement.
{"title": "Ligand's decomposition on a metal, on bare Rh(111): first OMe is adsorbed alone; and in this step it breaks at its O–C bond", "sort": "ligand's decomposition on a metal", "process": "Steps of this sort occur in chemical vapour and atomic layer deposition. These molecules and this surface are one of many combinations that were calculated for comparison, and need not be a working process.", "equation": "OMe* → O* + CH₃*", "notation": "A star marks what is bound to the surface.", "surface": "bare Rh(111), carrying the product of MeOH → OMe* + H", "molecules": ["MeOH, methanol"], "series": [{"series": "on several surfaces: first OMe is adsorbed alone; and in this step it breaks at its O–C bond", "what_changes": "the surface", "here": "bare Rh(111)"}], "method": {"slab": "The slab was cut from the bulk crystal, with 4 atomic layers. The lowest 2 are held at the bulk's places. The cell has r²SCAN+rVV10's own lattice constants. For this record DFT relaxed all but the 32 held atoms of the slab's 69 (Rh₆₄CH₃O), in a periodic cell of 10.71 by 10.71 Å at 120° (0.99 nm²) that is 22.5 Å high.", "dft": "Plane-wave PAW DFT in our DFT code, with a cutoff of 540 eV (around which the plane waves fade out), a 3×3 mesh of k-points centred on Γ, Gaussian smearing of 0.2 eV and a dipole correction. Structures were converged on r²SCAN+rVV10's own forces, to 0.03 eV/Å unless a doubt says otherwise, by our optimiser, in which a learned potential only chooses the next point. Each energy is then a single point with a search for lower electronic states, magnetic ones included. That search keeps the metal's magnetic order.", "search": "Paths were searched with the potential PET-MAD (PET-MAD-S 1.6, learned from r²SCAN without spin), with D3(BJ) added. From 3 choices of reacting atoms it relaxed 207 poses with the bonds half made, tried to climb from 19 of them to saddles, and drove the bonds from 20 other starts, and found 39 paths, repeats included. A second learned potential made 134 further searches for saddles. 4 of the lowest paths were then tried in DFT. The record gives one that runs downhill from the gas if there is one, and otherwise the lowest, preferring those without side reactions. Each saddle has a negative curvature in DFT, and was followed down on both sides. A lower path, or another reaction altogether, may exist.", "zero_point_terms": "They are harmonic, from the vibrations of 8 atoms at and around the reacting bonds, with all the others held. Each is for r²SCAN+rVV10's own states, and needn't suit a method whose value is between others."}, "known_errors": ["This sort of step hasn't been checked against measurements. Where 17 of our saddles' energies from the gas were set against experiments, mostly for small molecules on silicon and metals, r²SCAN+rVV10 was off by 0.38 eV on average (70% of their mean size), and too low in 16. On the same structures the error was 0.30 eV (55%) in rev-vdW-DF2, 0.28 eV (51%) in RPBE.", "In 97 random steps of this kind, searched with one potential, a second search with twice the tries found a path more than 0.1 eV lower, or one with no barrier, in 16, where barriers averaged 0.9 eV. Three slower ones hadn't ended, and neither search can find a mechanism that wasn't among its routes.", "On our structures, mostly of non-metals, VASP's single points repeated 133 of r²SCAN+rVV10's barriers to 0.008 eV on average (1% of their mean size), and 159 reaction energies to 0.012 eV (1%). A finer k-mesh moved such values by under 0.01 eV on average (under 1%), and by 0.17 eV at most.", "Energies are electronic ones, extrapolated to no smearing, with no zero-point, thermal or entropy terms and no spin–orbit coupling. They hold for this slab and coverage, and the slab's size wasn't varied for this case."], "doubts": ["Some of these results are doubtful; see the notes after them."], "reacting_bonds": {"site_and_mechanism": "with the ligand's C brought to a Rh atom bonded to one O and nine Rh", "bonds_to_break": ["O66–C65"], "pairs_that_the_search_drew_together": ["C65–Rh55"], "bonds_free_to_break_or_stay": ["O66–Rh55", "O66–Rh56", "O66–Rh60"]}, "outcome": "One saddle was found on the path.", "values": [{"quantity": "barrier", "definition": "The energy of the saddle less that of the surface before the step. The path itself starts 0.06 eV above the latter, and no barrier between those two was calculated.", "eV": {"r²SCAN+rVV10": 1.47, "rev-vdW-DF2": 1.37, "RPBE": 1.44}, "agreement": "The slab's 2 methods with dispersion span 0.10 eV, or 7% of r²SCAN+rVV10's value.", "zero_point_term_to_add_eV": {"r²SCAN+rVV10": -0.1}}, {"quantity": "reverse barrier", "definition": "The energy of the saddle less that of the path's end.", "eV": {"r²SCAN+rVV10": 1.48, "rev-vdW-DF2": 1.33, "RPBE": 1.34}, "agreement": "The slab's 2 methods with dispersion span 0.15 eV, or 10% of r²SCAN+rVV10's value.", "zero_point_term_to_add_eV": {"r²SCAN+rVV10": -0.01}}, {"quantity": "reaction energy", "definition": "The energy of the path's end less that of the surface before the step. It's negative where the step releases energy. The product is the minimum in which this path ends, and may not be the lowest.", "eV": {"r²SCAN+rVV10": -0.01, "rev-vdW-DF2": 0.05, "RPBE": 0.1}, "agreement": "The slab's 2 methods with dispersion lie on both sides of zero, and span 0.06 eV.", "zero_point_term_to_add_eV": {"r²SCAN+rVV10": -0.1}}, {"quantity": "reaction energy to the lowest product found", "definition": "The same equation's energy, to the lowest product of a separate search over sites and conformers, which a learned potential proposed and DFT relaxed. No path to that product was calculated. This case's series take this value. Its route or site, before it relaxed: with the ligand's C brought to a Rh atom bonded to one O and nine Rh. In it C65 is bonded to H68, H67, H69, Rh64 and Rh59; O66 is bonded to Rh55, Rh56 and Rh60.", "eV": {"r²SCAN+rVV10": -0.23, "rev-vdW-DF2": -0.17, "RPBE": -0.02}}], "rate_constants": {"about": "log₁₀ of rates in s⁻¹ over one saddle at one site, by harmonic transition-state theory. Each takes its method's energies, and r²SCAN+rVV10's quantum vibrations of the atoms that the zero-point terms cover, with those under 50 cm⁻¹ raised to that. The spread is that of the methods with dispersion. It isn't the whole error, since tunnelling, other paths, anharmonic motion and the other atoms' entropy are left out. None is given where a barrier is too low for the theory, or from a molecule that the method binds by under 3kT. They haven't been checked against measurements, and aren't rates of growth or etching.", "tables": [{"of": "From the surface before the step over the saddle.", "rates": [{"celsius": 100, "log10_per_second": {"r²SCAN+rVV10": -5.9, "rev-vdW-DF2": -4.6, "RPBE": -5.5}, "spread_in_decades": 1.3}, {"celsius": 200, "log10_per_second": {"r²SCAN+rVV10": -1.9, "rev-vdW-DF2": -0.9, "RPBE": -1.6}, "spread_in_decades": 1.0}, {"celsius": 300, "log10_per_second": {"r²SCAN+rVV10": 0.7, "rev-vdW-DF2": 1.6, "RPBE": 0.9}, "spread_in_decades": 0.9}, {"celsius": 400, "log10_per_second": {"r²SCAN+rVV10": 2.6, "rev-vdW-DF2": 3.3, "RPBE": 2.8}, "spread_in_decades": 0.7}]}, {"of": "Backwards from the path's end over the saddle.", "rates": [{"celsius": 100, "log10_per_second": {"r²SCAN+rVV10": -7.6, "rev-vdW-DF2": -5.5, "RPBE": -5.7}, "spread_in_decades": 2.1}, {"celsius": 200, "log10_per_second": {"r²SCAN+rVV10": -3.4, "rev-vdW-DF2": -1.7, "RPBE": -1.9}, "spread_in_decades": 1.7}, {"celsius": 300, "log10_per_second": {"r²SCAN+rVV10": -0.6, "rev-vdW-DF2": 0.7, "RPBE": 0.6}, "spread_in_decades": 1.3}, {"celsius": 400, "log10_per_second": {"r²SCAN+rVV10": 1.3, "rev-vdW-DF2": 2.5, "RPBE": 2.4}, "spread_in_decades": 1.2}]}]}, "notes": ["In rev-vdW-DF2 the atoms' moments differ much from r²SCAN+rVV10's in the surface before the step, the saddle and the path's end.", "In RPBE the atoms' moments differ much from r²SCAN+rVV10's in the surface before the step, the saddle and the path's end."], "states": {"about": "All of these are r²SCAN+rVV10's, unless a key names another method. An atom's number is its place in the cell, and a bonded neighbour is any atom within about 1.3 times the sum of the covalent radii, which at a saddle can be a mere contact. Energies count from the surface before the step, with any arriving gas far away. An imaginary wavenumber is from DFT's curvature along a direction that the optimiser's model gave, so its size is a lower limit. Stiff vibrations are the harmonic ones above 1300 cm⁻¹, of the atoms around the reacting bonds alone. Atoms' moments are Hirshfeld's. A d band's centre is taken from 10 eV below the Fermi level to 5 eV above. The dipole is the whole cell's, and is positive where its positive end is on top.", "in_order": [{"state": "the surface before the step", "is": "a minimum", "energy_eV": 0.0, "lengths_Å": {"O66–C65": 1.43, "C65–Rh55": 3.26, "O66–Rh55": 2.13, "O66–Rh56": 2.13, "O66–Rh60": 2.13}, "stiff_vibrations_per_cm": [1445, 1470, 1471, 3004, 3090, 3092], "bonded_neighbours_Å": {"Rh55": "O66 2.13, 9 Rh at 2.61 to 2.74", "Rh56": "O66 2.13, 9 Rh at 2.61 to 2.74", "Rh60": "O66 2.13, 9 Rh at 2.61 to 2.74", "C65": "H69 1.09, H67 1.09, H68 1.09, O66 1.43", "O66": "C65 1.43, Rh55 2.13, Rh60 2.13, Rh56 2.13"}, "bader_charges_e": {"Rh55": 0.12, "Rh56": 0.12, "Rh60": 0.12, "C65": 0.52, "O66": -1.05}, "moments_muB": {"cell": 1.35, "Rh55": -0.22, "Rh56": -0.22, "Rh60": -0.22, "C65": 0.0, "O66": -0.01}, "work_function_eV": 4.65, "d_band_centres_from_the_fermi_level_eV": {"Rh55": -2.05, "Rh56": -2.05, "Rh60": -2.05}, "cell's_moment_by_method_muB": {"r²SCAN+rVV10": 1.4, "rev-vdW-DF2": 0.0, "RPBE": 0.0}, "dipole_e_Å": 0.32}, {"state": "the path's start", "is": "a minimum", "energy_eV": 0.06, "lengths_Å": {"O66–C65": 1.43, "C65–Rh55": 3.29, "O66–Rh55": 2.14, "O66–Rh56": 2.13, "O66–Rh60": 2.13}}, {"state": "the saddle", "is": "a saddle", "energy_eV": 1.47, "lengths_Å": {"O66–C65": 1.86, "C65–Rh55": 2.38, "O66–Rh55": 2.04, "O66–Rh56": 2.05, "O66–Rh60": 2.05}, "imaginary_wavenumber_per_cm": 649, "stiff_vibrations_per_cm": [1401, 1412, 2958, 3152, 3242], "bonded_neighbours_Å": {"Rh55": "O66 2.04, C65 2.38, 9 Rh at 2.66 to 2.78", "Rh56": "O66 2.05, 9 Rh at 2.64 to 2.75", "Rh60": "O66 2.05, 9 Rh at 2.64 to 2.75", "C65": "H68 1.08, H67 1.08, H69 1.10, Rh55 2.38", "O66": "Rh55 2.04, Rh60 2.05, Rh56 2.05"}, "bader_charges_e": {"Rh55": 0.18, "Rh56": 0.16, "Rh60": 0.15, "C65": 0.05, "O66": -0.79}, "moments_muB": {"cell": 1.19, "Rh55": -0.13, "Rh56": -0.21, "Rh60": -0.21, "C65": 0.0, "O66": -0.01}, "work_function_eV": 4.72, "dipole_e_Å": 0.28}, {"state": "the path's end", "is": "a minimum", "energy_eV": -0.01, "lengths_Å": {"O66–C65": 2.71, "C65–Rh55": 2.09, "O66–Rh55": 2.02, "O66–Rh56": 1.96, "O66–Rh60": 1.96}, "stiff_vibrations_per_cm": [1414, 1417, 2976, 3071, 3114], "bonded_neighbours_Å": {"Rh55": "O66 2.02, C65 2.09, 9 Rh at 2.64 to 2.90", "Rh56": "O66 1.96, 9 Rh at 2.64 to 2.79", "Rh60": "O66 1.96, 9 Rh at 2.64 to 2.79", "C65": "H68 1.09, H67 1.09, H69 1.10, Rh55 2.09", "O66": "Rh56 1.96, Rh60 1.96, Rh55 2.02"}, "bader_charges_e": {"Rh55": 0.3, "Rh56": 0.21, "Rh60": 0.21, "C65": -0.16, "O66": -0.79}, "moments_muB": {"cell": 1.3, "Rh55": -0.08, "Rh56": -0.19, "Rh60": -0.19, "C65": 0.0, "O66": 0.0}, "work_function_eV": 5.11, "dipole_e_Å": 0.07}]}, "structures": {"about": "Positions in Å of the reacting groups and the atoms that hold them, with the vacuum along +z. The slab is periodic in its plane, so two bonded atoms may be printed a cell apart. The minima and saddles are r²SCAN+rVV10's.", "the path's start": "Rh55 5.36 1.51 12.53; Rh56 3.99 3.88 12.53; Rh60 6.73 3.88 12.53; C65 5.36 3.13 15.39; O66 5.36 3.10 13.96; H67 6.25 3.65 15.74; H68 4.46 3.65 15.74; H69 5.36 2.10 15.77", "the saddle": "Rh55 5.36 1.50 12.64; Rh56 3.98 3.88 12.54; Rh60 6.73 3.88 12.54; C65 5.36 1.67 15.02; O66 5.36 3.13 13.86; H67 6.28 1.99 15.48; H68 4.44 1.99 15.49; H69 5.35 0.60 14.77", "the path's end": "Rh55 5.36 1.45 12.77; Rh56 3.99 3.87 12.57; Rh60 6.72 3.87 12.57; C65 5.36 0.63 14.69; O66 5.36 3.18 13.79; H67 6.26 1.03 15.16; H68 4.47 1.04 15.17; H69 5.35 -0.47 14.77"}, "notes_on_the_results": {"doubts": ["In r²SCAN+rVV10 this slab is slightly lower with weak magnetic moments, which are probably an artefact of the functional."]}, "run_times": ["search for the lowest product with the learned potential PET-MAD and D3(BJ), 2 runs (69 to 70 atoms): 270 to 337 s each on 16 vCPUs (AMD EPYC).", "first guesses at the step's saddles with the learned potential PET-MAD and D3(BJ), 2 runs (69 to 70 atoms): 262 to 318 s each on 16 vCPUs (AMD EPYC, Intel Xeon).", "relaxations with a learned potential, and not DFT, 2 runs (69 atoms): 10 to 37 s each on one shared H100.", "checks of the proposed structures with the learned potential PET-MAD and D3(BJ), 3 runs (69 to 70 atoms): 20 to 112 s each on 8 vCPUs (AMD EPYC).", "r²SCAN+rVV10 relaxation in our DFT code, with the learned potential PET-MAD choosing the steps, 11 runs (64 to 69 atoms): 115 to 1,383 s each on 16 vCPUs (AMD EPYC, Intel Xeon).", "r²SCAN+rVV10 single point in our DFT code, with a search for lower electronic states, 14 runs (64 to 69 atoms): 379 to 1,729 s each on 16 vCPUs (AMD EPYC, Intel Xeon).", "r²SCAN+rVV10 relaxation of a molecule in our DFT code, with the learned potential PET-MAD choosing the steps (6 atoms): 16 s on 8 vCPUs (AMD EPYC).", "r²SCAN+rVV10 single point of a molecule in our DFT code, with a search for lower electronic states (6 atoms): 18 s on 8 vCPUs (AMD EPYC).", "search for the step's paths with the learned potential PET-MAD and D3(BJ) (69 atoms): 1,177 s on 16 vCPUs (Intel Xeon).", "searches for saddles and their ends with a learned potential, and not DFT, 3 runs (69 atoms): 8 to 103 s each on one shared H100.", "turning groups about their bonds, with no energies: 3 s on 4 vCPUs (AMD EPYC).", "r²SCAN+rVV10 search for saddles and their ends in our DFT code, with the learned potential PET-MAD choosing the steps (69 atoms): 8,293 s on 16 vCPUs (Intel Xeon).", "rev-vdW-DF2 single point in our DFT code, with a search for lower electronic states, 2 runs (69 atoms): 301 to 381 s each on 16 vCPUs (AMD EPYC, Intel Xeon).", "RPBE single point in our DFT code, with a search for lower electronic states, 2 runs (69 atoms): 426 to 483 s each on 16 vCPUs (Intel Xeon).", "rev-vdW-DF2 single points on 2 structures in our DFT code, with a search for lower electronic states (69 atoms): 942 s on 16 vCPUs (Intel Xeon).", "RPBE single points on 2 structures in our DFT code, with a search for lower electronic states (69 atoms): 664 s on 16 vCPUs (AMD EPYC).", "r²SCAN+rVV10 force constants by finite differences in our DFT code, 3 runs (69 atoms): 2,821 to 8,577 s each on 16 vCPUs (AMD EPYC, Intel Xeon)."]}